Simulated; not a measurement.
{"formula": "FrAmPo2", "space_group": "R-3m", "property": "altermagnetism and spin splitting", "method": {"name": "r²SCAN+rVV10", "program": "dft", "known_error": "Its classing of a given order agreed with a second analysis for all 137 antiferromagnets in our tests, so it is as sure as the calculated order and structure."}, "notes": ["These values belong to the calculated collinear order, which may well not be the real one, and another order would have others.", "The values leave out spin–orbit coupling.", "The remaining notes are on the crystal's structure and ground state.", "Nearly all the compounds of Am, Fr and Po from which the hull is built are copies of like elements' compounds, so a missing competing phase is likelier than usual.", "A partly filled 5f shell has several states in r²SCAN, and a calculation can end in one that is up to 0.1 eV per atom above the lowest, with another gap and another ranking of the magnetic orders. In our tests, r²SCAN's volumes for metals with moments on americium ran from 4 to 15% too large. In our tests against measurement, r²SCAN bound trivalent americium too weakly, by about 0.8 eV for each Am atom, and tetravalent by 0.4. So it can make americium divalent where it really isn't.", "The moments on americium are the spins alone, without the orbital moment. In trivalent americium, the usual kind, the orbital moment cancels the spin, so americium may really have no moment.", "DFT can miss strong correlation in the 5f bands of americium, so the real states at the Fermi level may be quite different.", "r²SCAN+rVV10 can give a metal moments that are too large, or that the real one lacks, and can choose the wrong order."], "caution": "The crystal's structure or ground state is in some doubt; see the notes after the results.", "values": {"is_altermagnet": false, "largest_spin_moment_within_a_sphere_μB": 6.34}, "structure": {"cell": {"a": 4.748, "c": 27.395}, "sites": [["Fr", "3a", 0, 0, 0], ["Am", "3b", 0, 0, 0.5], ["Po", "6c", 0, 0, 0.2301]], "relaxed_in": "r²SCAN+rVV10", "starting_structure": "a guess, made by putting other elements into another crystal's structure, with its cell estimated from like compounds, by learned potentials and a fit to DFT's volumes"}, "ground_state": {"method": "r²SCAN+rVV10", "program": "dft", "energy_above_hull_meV_per_atom": 21, "magnetic_order": "antiferromagnetic", "kind_of_order_is_decided_in_this_method": false}, "notes_on_the_results": {"notes": ["In the calculated order, spins are parallel out to 9.50 Å, and opposed in all of the Am–Am pairs at 9.53 Å and in all at 10.65 Å. The real crystal's pattern can be another.", "It isn't an altermagnet, since a translation takes one spin's atoms to the other's, which makes the two spins' bands the same at every k-point. None of the orders that were searched is one.", "The remaining notes are on the crystal's structure and ground state.", "The magnetic order is undecided, since the lowest states are too close to rank with confidence."]}}